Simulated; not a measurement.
{"formula": "KYCl4", "space_group": "P2/c", "property": "effective masses", "method": {"name": "r²SCAN+rVV10 without spin–orbit coupling or phonons, as the bare bands' conductivity masses, averaged over each edge's carriers at 300 K", "program": "The DFT code and BoltzTraP2 26.3.1"}, "notes": ["A carrier's mass is the harmonic mean over directions.", "The distance to the next band is the least at one k-point, among the states within 0.1 eV of the edge.", "A density-of-states mass gives the effective density of states at 300 K, and can lie under the conductivity mass where a band isn't parabolic.", "Coordinates of k are in the reciprocal axes of the conventional cell.", "The remaining notes are on the crystal's structure and ground state.", "The gap of a halide in r²SCAN+rVV10 is typically 25 to 35% too narrow, by our tests."], "caution": "Some of these results are doubtful; see the notes after them.", "values": {"electron_mass_mₑ": 5.8, "electron_masses_by_direction_mₑ": {"at 10° from [10−1]": 4.2, "along b": 5.8, "at 9° from [101]": 9.0}, "electron_density_of_states_mass_mₑ": 5.1, "effective_density_of_conduction_states_at_300_K_per_cm3": 2.9e+20, "conduction_bottom_at": "zone-boundary point k = (0, 0.5, 0)", "distance_to_the_next_conduction_band_eV": 0.07, "hole_mass_mₑ": 3.5, "hole_masses_by_direction_mₑ": {"at 6° from [101]": 2.7, "along b": 3.0, "at 6° from [10−1]": 6.7}, "hole_density_of_states_mass_mₑ": 3.2, "effective_density_of_valence_states_at_300_K_per_cm3": 1.5e+20, "valence_top_at": "Γ", "distance_to_the_next_valence_band_eV": 0.02}, "structure": {"cell": {"a": 7.017, "b": 7.224, "c": 7.06, "beta": 98.89}, "sites": [["K", "2e", 0, 0.2224, 0.25], ["Y", "2f", 0.5, 0.6726, 0.25], ["Cl", "4g", 0.2602, 0.0847, 0.6063], ["Cl", "4g", 0.2761, 0.427, 0.009]], "relaxed_in": "r²SCAN+rVV10", "starting_structure": "a calculated one, made by putting other elements into a structure from the Materials Project or the Crystallography Open Database and relaxing it with the learned potential PET-OMat"}, "ground_state": {"method": "r²SCAN+rVV10", "program": "dft", "energy_above_hull_meV_per_atom": 47, "magnetic_order": "none"}, "notes_on_the_results": {"notes": ["The remaining notes are on the crystal's structure and ground state.", "The crystal's relaxation moved far from the starting structure.", "Another structure of this formula, one built by analogy with a form of NaYCl₄, in space group P-1, lies 31 meV per atom below the crystal."], "on_the_method": {"known_error": "We have no test on bands as narrow as its electrons' and holes', whose masses depend strongly on the functional, and whose real carriers often hop as small polarons."}}, "run_times": {"this_property": ["r²SCAN+rVV10 single point with band energies, 5 runs (12 atoms, 36 k-points): from 7 s (bands at 52 k-points) to 22 s (bands at 320 k-points) on 16 vCPUs (Intel Xeon), summing to 73 s.", "BoltzTraP2, band interpolation and Boltzmann transport (12 atoms, 11 bands, 386 irreducible k-points): 5 s on 4 vCPUs (AMD EPYC).", "Together these used 20 vCPU-minutes."]}}